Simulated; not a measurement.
{"formula": "Ca2RhIr3Ge4", "space_group": "P-4m2", "property": "plasma frequency and Fermi velocity", "method": {"name": "r²SCAN", "program": "The DFT code and BoltzTraP2 26.3.1", "known_error": "In our tests on 28 metals, its plasma frequencies missed the measured ones by 13% in the median and were mostly too high, most of all in the magnets Fe and FeSn, at 1.7 and 2.6 times the measured."}, "notes": ["BoltzTraP2 interpolated the bands from 288 irreducible k-points. The sums over the Fermi surface are at 300 K, without spin–orbit coupling. The plasma frequency is Drude's, unscreened. All electrons are taken to have one mean free path λ, which isn't calculated. Correlations that make electrons heavier are left out."], "values": {"plasma_frequency_eV": 3.9, "rms_fermi_velocity_1e5_m_per_s": 5.03, "resistivity_times_mean_free_path_1e-16_ohm_m2": 17.6, "lowest_plasma_frequency_eV": 1.92, "highest_plasma_frequency_eV": 4.58, "resistivity_times_mean_free_path_along_best_axis_1e-16_ohm_m2": 13.0, "resistivity_times_mean_free_path_along_worst_axis_1e-16_ohm_m2": 60.4}, "structure": {"cell": {"a": 4.21, "c": 10.124}, "sites": [["Ca", "2g", 0, 0.5, 0.2494], ["Rh", "1a", 0, 0, 0], ["Ir", "1b", 0.5, 0.5, 0], ["Ir", "2g", 0, 0.5, 0.6294], ["Ge", "1c", 0.5, 0.5, 0.5], ["Ge", "1d", 0, 0, 0.5], ["Ge", "2g", 0, 0.5, 0.8724]], "relaxed_in": "r²SCAN", "starting_structure": "a calculated one from the Alexandria database"}, "ground_state": {"method": "r²SCAN", "program": "dft", "energy_above_hull_meV_per_atom": 44, "magnetic_order": "none"}, "notes_on_the_results": {"notes": ["The plasma frequency is 4.58 eV in the ab plane and 1.92 along c, with a root mean square of 3.90. On their own k-mesh, these sums have 0.41 states per eV and atom at the Fermi level.", "The resistivity times λ is 13.0 × 10⁻¹⁶ Ω m² in the ab plane and 60.4 along c, with a harmonic mean of 17.6."]}, "run_times": {"this_property": ["r²SCAN single point with band energies (10 atoms, 256 k-points, bands at 50 k-points): 27 s on 4 vCPUs (AMD EPYC).", "r²SCAN single point with band energies, 4 runs (10 atoms, 256 k-points): from 15 s (bands at 126 k-points) to 32 s (bands at 288 k-points) on 16 vCPUs, summing to 94 s.", "BoltzTraP2, band interpolation and Boltzmann transport, 3 runs (10 atoms, 9 bands): from 5 s (50 irreducible k-points) to 6 s (288 irreducible k-points) on 4 vCPUs (AMD EPYC), summing to 16 s.", "Together these used 28 vCPU-minutes."]}}